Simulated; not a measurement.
{"formula": "SrHf2F10", "space_group": "C2/c", "property": "dielectric response", "method": {"name": "r²SCAN perturbation theory, at 0 K", "program": "dft", "known_error": "In our tests against measurements, in r²SCAN, electronic permittivities under 5, in transition metals' compounds, were typically 10% off (4 crystals), and static ones under 20 were 4% off (85, mostly measured at room temperature)."}, "notes": ["The indices and the reflectance, at normal incidence, hold well below the gap and above the vibrations, and the polarisability is by Clausius and Mossotti's relation. A single permittivity is a mean over directions, and the single index and the reflectance follow from the mean electronic permittivity. The principal indices are listed lowest first, and the birefringence is their spread.", "Tensors have x along a and y in the plane of a and b, and a Born tensor is that of the atom at its site's listed position, with a row for each direction of the field. An element's sites are numbered in the structure's order.", "The listed frequencies are harmonic, at Γ and transverse, with each degenerate set given once. Stability away from Γ wasn't calculated.", "The values leave out spin–orbit coupling.", "The remaining notes are on the crystal's structure and ground state.", "The gap of a halide in r²SCAN is typically 25 to 35% too narrow, by our tests."], "values": {"static_permittivity": 7.86, "electronic_permittivity": 2.24, "ionic_permittivity": 5.63, "refractive_index": 1.5, "principal_refractive_indices": [1.487, 1.498, 1.501], "birefringence": 0.013, "reflectance_below_the_gap": 0.039, "electronic_polarisability_Å3_per_formula_unit": 13.2, "static_permittivity_tensor": [[7.64, 0, 0.93], [0, 7.57, 0], [0.93, 0, 8.38]], "electronic_permittivity_tensor": [[2.21, 0, -0.01], [0, 2.24, 0], [-0.01, 0, 2.25]], "born_charges_e": [{"site": "Sr", "mean": 2.63, "tensor": [[2.63, 0, -0.04], [0, 2.67, 0], [0.05, 0, 2.58]]}, {"site": "Hf", "mean": 4.49, "tensor": [[4.44, 0.1, 0.02], [-0.03, 4.41, 0.3], [-0.02, 0.07, 4.63]]}, {"site": "F1", "mean": -1.26, "tensor": [[-1.68, 0, 0.99], [0, -0.66, 0], [0.92, 0, -1.45]]}, {"site": "F2", "mean": -1.25, "tensor": [[-1.49, 0, -0.9], [0, -0.75, 0], [-0.91, 0, -1.53]]}, {"site": "F3", "mean": -1.16, "tensor": [[-1.46, -0.22, -0.72], [-0.21, -0.7, -0.19], [-0.72, -0.19, -1.31]]}, {"site": "F4", "mean": -1.16, "tensor": [[-0.89, 0.13, 0.26], [0.2, -1.64, -0.3], [0.32, -0.38, -0.95]]}, {"site": "F5", "mean": -1.13, "tensor": [[-1.04, -0.42, 0.4], [-0.4, -1.23, 0.34], [0.42, 0.35, -1.12]]}, {"site": "F6", "mean": -1.1, "tensor": [[-0.78, -0.15, 0.01], [-0.18, -1.47, -0.54], [-0.03, -0.51, -1.05]]}], "infrared_active_frequencies_cm-1": [31, 71, 77, 92, 98, 108, 111, 127, 129, 139, 145, 154, 174, 195, 201, 207, 213, 240, 246, 253, 295, 320, 330, 331, 345, 384, 390, 444, 454, 470, 490, 502, 529, 549, 593, 625], "permittivity_that_each_adds": [0.6, 0.39, 0.05, 0.34, 0.0, 0.6, 0.35, 0.0, 0.01, 0.35, 0.33, 0.09, 0.04, 0.32, 0.48, 0.09, 0.0, 0.09, 0.02, 0.08, 0.24, 0.16, 0.0, 0.06, 0.08, 0.01, 0.04, 0.17, 0.25, 0.19, 0.06, 0.0, 0.08, 0.03, 0.01, 0.0], "other_optical_frequencies_cm-1": [33, 64, 71, 78, 86, 88, 94, 110, 125, 129, 139, 141, 154, 160, 163, 168, 190, 200, 206, 222, 234, 249, 265, 297, 325, 327, 344, 407, 441, 445, 459, 470, 484, 484, 513, 525, 527, 611, 622], "highest_polar_longitudinal_frequency_cm-1": 627}, "structure": {"cell": {"a": 5.783, "b": 15.683, "c": 8.727, "beta": 106.35}, "sites": [["Sr", "4e", 0, 0.0703, 0.25], ["Hf", "8f", 0.1865, 0.3477, 0.0864], ["F", "4e", 0, 0.3111, 0.25], ["F", "4e", 0, 0.8024, 0.25], ["F", "8f", 0.1315, 0.3634, 0.5692], ["F", "8f", 0.1352, 0.2116, 0.0696], ["F", "8f", 0.1893, 0.06, 1.0263], ["F", "8f", 0.2424, 0.4434, 0.2397]], "relaxed_in": "r²SCAN", "starting_structure": "a guess, made by putting other elements into a known structure and scaling its cell"}, "ground_state": {"method": "r²SCAN", "program": "dft", "energy_above_hull_meV_per_atom": 24, "magnetic_order": "none"}, "notes_on_the_results": {"notes": ["Of the 5.63 that the ions add to the mean permittivity, 0.60 comes from the vibration at 108 cm⁻¹ (kinetic energy 44% Sr, 42% F and 15% Hf), 0.60 from that at 31 cm⁻¹ (68% F and 28% Hf) and 0.48 from that at 201 cm⁻¹ (77% F and 17% Hf). The polar vibrations' mean frequency, weighted by what each adds and taken over inverse squares, is 79 cm⁻¹.", "The lowest optical vibration's kinetic energy is 68% F and 28% Hf, and the highest one's 100% F.", "The structure's symmetry forbids piezoelectricity."]}, "run_times": {"this_property": ["r²SCAN DFPT Γ-point phonons, permittivity and Born charges with their ground state (26 atoms, 24 k-points, further k-points of its own for the field's response): 1.9 min on 16 vCPUs (Intel Xeon)."]}}